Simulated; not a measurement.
{"formula": "Yb5Ag3", "space_group": "I4/mcm", "property": "optical response and colour of a metal", "method": {"name": "r²SCAN", "program": "dft", "known_error": "In our tests on 21 metals, its reflectance near 633 nm missed the measured one by 4 percentage points in the median, but by 19 to 28 in copper, TiN and AuAl₂, and in an earlier test by 38 in VN."}, "notes": ["The spectrum is that of independent particles, without local fields or spin–orbit coupling. The free electrons' damping isn't calculated, but taken as 0.1 eV. The transitions between bands are smeared by 0.1 eV, and their lifetimes, which would smooth peaks and dips, are left out.", "A reflectance is a flat surface's at normal incidence, and the colour is that of its mirror reflection in daylight. They and ε are means over polarisations. The film is free-standing and has that mean ε, and the sunlight is AM1.5G. The sphere is far smaller than the wavelength, and a value for a range is a mean over photon energy.", "r²SCAN puts the filled d bands of Ag too high, so any transitions from them begin too low, in a true metal by some tenths of an eV. Correlation, which makes the electrons of a narrow f band heavier, is left out, so the real plasma energies are probably lower. r²SCAN misplaces the f levels of Yb, so the transitions from or to them are unreliable.", "The lowest plasmon is taken as the first energy at which ε₁ rises through zero with an ε₂ under 2, or under 5 if that zero is sharp. The strongest peak of energy loss can lie far higher.", "The remaining notes are on the crystal's structure and ground state.", "r²SCAN binds trivalent Yb too weakly, by about 0.6 eV for each Yb atom beyond its usual error, and divalent YbCl₂ by 0.4, in our tests against measurement. It also puts Yb's filled 4f levels too high, which narrows the gap of a compound of divalent Yb or closes it."], "caution": "The crystal's structure or ground state is in some doubt; see the notes after the results.", "values": {"unscreened_plasma_energy_of_free_electrons_eV": 2.29, "least_unscreened_plasma_energy_over_polarisations_eV": 2.09, "polarisation_of_plasmon_and_onset": "across c", "lowest_plasmon_eV": 4.66, "interband_onset_eV": null, "width_of_clear_window_above_plasmon_eV": 0.0, "reflectance_percent": {"450 nm": 64, "550 nm": 66, "633 nm": 66, "650 nm": 66}, "permittivity_at_633_nm": {"ε1": -11, "ε2": 14}, "interband_ε2": {"0.5 eV": 93, "0.75 eV": 59, "1 eV": 42, "1.25 eV": 29, "1.5 eV": 23, "2 eV": 13, "3 eV": 5.1, "5 eV": 2.4}, "plasmonic_quality_−ε1/ε2_at_633_nm": 0.75, "colour_CIELAB": {"L*": 85, "a*": 0, "b*": 2, "C*": 2}, "sunlight_absorbed_by_an_opaque_piece_percent": 31, "daylight_through_a_10_nm_film_percent": 34, "width_of_hyperbolic_range_eV": 0.0, "absorption_of_a_small_sphere_in_water_um2_per_um3": {"400 to 700 nm": 27, "700 to 1350 nm": 4.7}, "mean_interband_ε2_from_800_to_2500_nm": 46}, "structure": {"cell": {"a": 7.758, "c": 14.463}, "sites": [["Yb", "4c", 0, 0, 0], ["Yb", "16l", 0.167, 0.667, 0.1469], ["Ag", "4a", 0, 0, 0.25], ["Ag", "8h", 0.3718, 0.8718, 0]], "relaxed_in": "r²SCAN", "starting_structure": "a measured one from the Crystallography Open Database"}, "ground_state": {"method": "r²SCAN", "program": "dft", "energy_above_hull_meV_per_atom": 3, "magnetic_order": "none"}, "notes_on_the_results": {"notes": ["The free electrons' plasma energy is 2.29 eV (2.4 across c and 2.1 along c). The plasmon is given for light polarised across c, where the crystal conducts best. With the transitions between bands, the lowest plasmon lies at 4.66 eV, where that polarisation's ε₁ rises through zero and ε₂, with the free electrons' part, is 2.0. By axis, the lowest plasmons are: 4.66 eV across c and 4.51 eV along c.", "Up to 8 eV, the mean ε₂ of the transitions between bands has a local peak of 4.3 at 6.1 eV. For light polarised across c, the ε₂ of the transitions between bands is already over 1 at 0.3 eV, the lowest energy that is looked at, so no onset is given. It is over 1 at the plasmon, so no clear window, in which it would stay under 1, opens there.", "At 633 nm, depending on the polarisation, it reflects 67% across c and 65% along c, a contrast of 2 points.", "Between 0.5 and 5 eV, a small sphere of it in water absorbs with its most prominent peak at 3.64 eV, where its cross-section for each volume is 146 μm² per μm³ and ε is −3.5 + 2.5i for the polarisation that absorbs most. The sphere's plasmon needs ε₁ near −3.5 and a small ε₂.", "From 6.30 eV to 6.59 eV, ε₁ is negative for one polarisation and positive for another, and that is the widest of several such stretches. But to count as hyperbolic it has to be larger in size than ε₂ in both, and no such range is 0.05 eV wide. Within that stretch it comes nearest at 6.48 eV, where ε is −0.37 + 3.3i across c and 0.35 + 3.4i along c.", "The remaining notes are on the crystal's structure and ground state.", "Its volume ends 7% smaller than in the measured structure from which it began, which is beyond the usual error.", "Spin–orbit coupling takes the ground state's density of states at the Fermi level from 0.97 to 3.17 per eV per atom. So large a change may come from a sharp peak, and is then unreliable."]}, "run_times": {"this_property": ["r²SCAN single point with independent-particle optics (16 atoms, 147 k-points, 348 bands, k·p interpolation between the k-points): 4.9 min on 4 vCPUs (AMD EPYC)."]}}